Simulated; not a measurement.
{"formula": "MgAg2Au2Ga", "space_group": "Pmc2_1", "property": "relaxed structure and formation energy", "method": {"name": "r²SCAN", "program": "dft", "known_error": "On alloys and other crystals with few anions or none in our tests, it missed measured formation enthalpies by 0.05 eV per atom and volumes by 1.5% on average. Its competing phases and elements may have used any of our builds. Put on one zero, their energies agreed within 0.13 meV per atom in nine of ten, but about one magnetic run in fifty ended in another state."}, "notes": ["A learned potential took the relaxation's first steps, and DFT finished it. No distortion of lower symmetry was looked for, except any that an order of spins or orbitals brings, so the crystal may be unstable against one.", "The values with spin–orbit coupling rest on a further run, with no atom moved. All the others leave it out.", "The hull is built from a list of measured and predicted phases of these elements, in the same method. Most of those were relaxed by a learned potential and then loosely by DFT, which in a few left the potential's cell as it was.", "In our tests the cohesive energies of 22 transition metals missed by 0.4 eV per atom on average, and a compound carries its elements' errors in proportion.", "The states at the Fermi level are averaged over about 0.1 eV.", "A label such as Ag1 counts that element's sites, in the structure's order.", "The formation energy is relative to hcp Mg, fcc Ag, fcc Au and α-Ga.", "Our list of phases has no other structure of this formula, so none was compared."], "structure": {"cell": {"a": 4.589, "b": 7.884, "c": 5.831}, "sites": [["Mg", "2a", 0, 0.0041, 0], ["Ag", "2a", 0, 0.3374, 0.2597], ["Ag", "2b", 0.5, 0.4891, 0.0024], ["Au", "2a", 0, 0.3124, 0.7602], ["Au", "2b", 0.5, 0.1393, 0.2538], ["Ga", "2b", 0.5, 0.1856, 0.7231]], "relaxed_in": "r²SCAN", "before_relaxation": {"source": "a calculated one from the Alexandria database", "space_group": "Pmc2_1", "cell": {"a": 4.679, "b": 7.928, "c": 5.862}, "sites": [["Mg", "2a", 0, 0.0017, 0], ["Ag", "2a", 0, 0.3373, 0.2561], ["Ag", "2b", 0.5, 0.4927, 0.0014], ["Au", "2a", 0, 0.3099, 0.7566], ["Au", "2b", 0.5, 0.1408, 0.2503], ["Ga", "2b", 0.5, 0.1875, 0.7326]]}}, "values": {"formation_energy_eV_per_atom": -0.237, "energy_above_hull_meV_per_atom": 55, "cohesive_energy_eV_per_atom": 3.09, "band_gap_eV": 0.0, "states_at_fermi_level_per_eV_per_atom": 0.27, "unenhanced_sommerfeld_coefficient_mJ_per_K2_per_mol_of_atoms": 0.65, "density_g_per_cm3": 11.08, "volume_Å3_per_atom": 17.58, "magnetic_order": "none", "formation_energy_with_spin_orbit_eV_per_atom": -0.243, "band_gap_with_spin_orbit_eV": 0.0, "states_at_fermi_level_with_spin_orbit_per_eV_per_atom": 0.27, "dimensions_of_bonding": 3, "is_polar": true, "nearest_neighbours_Å": {"Au–Ga": 2.51, "Ag–Au": 2.76, "Mg–Au": 2.8, "Ag–Ga": 2.87}, "neighbours": {"Mg": "6 Au (1 at 2.80, 1 at 2.92 and 4 at 2.93 Å), 2 Mg at 2.92 Å, 4 Ga (2 at 3.03 and 2 at 3.15 Å) and 2 Ag at 3.03 and 3.04 Å", "Ag1": "5 Au at 2.76 to 2.93 Å, 4 Ag (2 at 2.99 and 2 at 3.02 Å) and 2 Mg at 3.03 and 3.04 Å", "Ag2": "2 Ga at 2.87 and 2.89 Å, 6 Ag (2 at 2.92, 2 at 2.99 and 2 at 3.02 Å) and 6 Au at 3.03 to 3.27 Å", "Au1": "2 Ga at 2.51 Å, 7 Ag at 2.76 to 3.16 Å and 2 Mg at 2.80 and 2.92 Å", "Au2": "3 Ga (1 at 2.57, 1 at 2.76 and 1 at 3.12 Å), 4 Ag (2 at 2.78, 1 at 3.12 and 1 at 3.27 Å) and 4 Mg at 2.93 Å", "Ga": "5 Au (4 at 2.51 to 2.76 and 1 at 3.12 Å), 2 Ag at 2.87 and 2.89 Å and 4 Mg (2 at 3.03 and 2 at 3.15 Å)"}, "shortest_distances_of_other_pairs_Å": {"Au–Au": 3.65}, "lowest_mixture_of_other_formulas": [{"formula": "MgAu2Ga", "space_group": "P6_3/mmc", "share_of_atoms": 0.667, "formation_energy_eV_per_atom": -0.438, "structure_is_from": "the Materials Project"}, {"formula": "Ag", "share_of_atoms": 0.333}], "energy_above_that_mixture_meV_per_atom": 55}, "notes_on_the_results": {"notes": ["No lower state came from starting with parallel spins."]}, "run_times": {"relaxation_and_ground_state": ["The learned potential PET-MAD, first guess at the structure, which DFT may not use (12 atoms): 9 s on 4 vCPUs (Intel Xeon).", "r²SCAN single point, 4 runs (12 atoms): from 15 s (160 k-points, light settings) to 33 s (160 k-points, spin-polarised, light settings) on 4 vCPUs (AMD EPYC), summing to 1.7 min.", "r²SCAN relaxation, 3 runs (12 atoms, 5 steps): from 18 s (180 k-points) to 25 s (420 k-points) on 16 vCPUs, summing to 62 s.", "r²SCAN single point with band energies (12 atoms, 224 k-points, bands at 180 k-points): 49 s on 16 vCPUs (Intel Xeon).", "r²SCAN single point with density of states (12 atoms, 108 k-points, 864-point k-mesh for the density of states): 17 s on 16 vCPUs (AMD EPYC).", "r²SCAN+SOC single point with density of states (12 atoms, 108 k-points, 864-point k-mesh for the density of states): 57 s on 16 vCPUs (AMD EPYC).", "Together these used 57 vCPU-minutes."]}}